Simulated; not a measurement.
{"formula": "Ag2Ga2TeSe3", "space_group": "C2", "property": "doping limits", "method": {"name": "r²SCAN+rVV10 supercells of the charged native defects, at one k-point, corrected for their size, and set against HSE06's band edges", "program": "VASP 6.6.1, with our DFT code for the band edges and the permittivity, and pydefect 0.10.1 for the correction", "known_error": "Where two crystals' limits differed by 0.75 eV or more, the one with the lower value had reached the higher measured carrier density in 26 of 26 p-type pairs, mostly against three oxides, and 36 of 47 n-type ones, and in wide gaps the limits can be too hopeful by 0.7 eV or more."}, "notes": ["The limits are from vacancies of Ag, Ga, Te and Se; interstitial Ag, Ga, Te and Se; the antisites Se on Ag, Se on Ga, Te on Ag, Te on Ga, Ag on Se, Ag on Te, Ga on Se, Ga on Te, Ga on Ag and Ag on Ga. Net charges are in brackets, with any spin. With its electrons paired, each is taken at its usual charges, or, if it has none, at growing charges of both signs, up to one that is too great for it, and beyond 4 only as far as its ions' full charges lead. Unpaired electrons are tried where one of those states has a level for them. A listed state needn't be the defect's stable one anywhere in the gap, and at a high charge may include carriers that the host traps beside it. The supercell has 48 atoms, and its images lie 11.1 Å apart. There, at one mean-value k-point, away from Γ, VASP relaxed 109 defect structures with PBEsol, and then, with r²SCAN+rVV10, each defect's best at each charge that it held. A relaxation stops, often at its first step in the second functional, once it is predicted to gain under 4 meV more in the first or 8 meV in the second, and that gain is counted. One that runs out of steps may have up to 50 meV left. The size correction (after Kumagai and Oba) uses a static permittivity of 10.8 to 11.1 by axis.", "A limit is the Fermi level at which the first of these native defects costs nothing, and says nothing of whether a dopant dissolves or is shallow.", "The remaining notes are on the crystal's structure and ground state.", "r²SCAN+rVV10 puts Cu's and Ag's filled d levels too high, so such a compound's gap is typically 0.6 to 1.1 eV too narrow, and can close."], "caution": "Some of these results are doubtful; see the notes after them.", "structure": {"cell": {"a": 12.629, "b": 6.01, "c": 6.144, "beta": 117.71}, "sites": [["Ag", "4c", 0.1343, 0, 0.8754], ["Ga", "4c", 0.1276, 0.4748, 0.3867], ["Te", "2a", 0, 0.7146, 0], ["Se", "2b", 0, 0.2561, 0.5], ["Se", "4c", 0.251, 0.2306, 0.286]], "relaxed_in": "r²SCAN+rVV10", "starting_structure": "a calculated one from the Materials Project"}, "values": {"host_band_gap_eV": 1.37, "p_type_limit_above_valence_band_eV": -0.03, "n_type_limit_below_conduction_band_eV": 0.43, "growth_for_these_limits": "the best for each doping"}, "ground_state": {"method": "r²SCAN+rVV10", "program": "our DFT code", "energy_above_hull_meV_per_atom": 12, "magnetic_order": "none"}, "notes_on_the_results": {"notes": ["Aligned by the mean electrostatic potential, HSE06's valence-band top lies 0.32 eV below r²SCAN+rVV10's, and its conduction-band bottom 0.25 eV above r²SCAN+rVV10's, whose gap is 0.79 eV with the supercell's settings. These values leave out spin–orbit coupling, which narrows the ground state's gap by 0.07 eV. The chemical potentials are bounded by the crystal's competing phases, calculated in our DFT code with r²SCAN+rVV10 at 0 K. Any lower form of its own formula is ignored. These energies put the crystal 12 meV per atom above its competing phases of other formulas, which is within the functional's error, so it is taken as level with them, which narrows the chemical potentials' range or fixes them.", "p-type limit: −0.03 eV, counted from the valence-band top into the gap, and so inside the band. Only with the Fermi level there would Ga on Ag (2+) cost nothing. By HSE06's edges that is too near the edge to tell whether p-type doping is hindered. This is with chemical potentials, counted from the elements at 0 K, of −0.12 eV for Ag, −1.13 eV for Ga, 0.00 eV for Te and −0.40 eV for Se, in equilibrium with elemental Te, solid Ag₂Te from the Materials Project, solid Ga₂Se₃ from the Materials Project and solid AgGaSe₂ from the Materials Project.", "In that growth, with the Fermi level at the valence-band top, the formation energies, in the order in which the donors would pin it, are 0.06 eV for Ga on Ag (2+), 0.34 eV for interstitial Ag (+), 1.07 eV for Te on Ag (2+, spin 1/2), 1.63 eV for interstitial Ga (3+), 2.11 eV for Te on Ag (3+), 1.44 eV for the Se vacancy (2+), 1.67 eV for the Te vacancy (2+), 1.70 eV for interstitial Ga (2+, spin 1/2), 0.92 eV for Ga on Ag (+, spin 1/2), 2.82 eV for Ga on Se (3+), 1.97 eV for Se on Ag (2+, spin 1/2), 3.22 eV for Ag on Se (3+), 1.14 eV for Te on Ag (+), 1.26 eV for Te on Ga (+), 2.93 eV for Ga on Se (2+, spin 1/2), 1.51 eV for Se on Ag (+), 1.66 eV for Ag on Se (+), 1.84 eV for interstitial Ga (+), 1.92 eV for Ag on Te (+), 2.08 eV for Se on Ga (+), 2.43 eV for the Se vacancy (+, spin 1/2), 2.52 eV for Ga on Se (+), 2.58 eV for the Te vacancy (+, spin 1/2) and 2.59 eV for Ga on Te (+). Where a defect costs more at a greater charge, by these energies it never takes that charge with the Fermi level in the gap. Ga on Ag (2+) has 3 Se at 2.48 to 2.51 Å and 1 Te at 2.63 Å, where Ag had 3 Se at 2.64 Å and 1 Te at 2.76 Å.", "n-type limit: 0.43 eV, counted from the conduction-band bottom into the gap. With the Fermi level there, the Ag vacancy (−) costs nothing. This is with chemical potentials, counted from the elements at 0 K, of 0.00 eV for Ag, −0.77 eV for Ga, −0.24 eV for Te and −0.65 eV for Se, in equilibrium with elemental Ag, solid Ag₂Te from the Materials Project, solid Ga₂Se₃ from the Materials Project and solid AgGaSe₂ from the Materials Project.", "In that growth, with the Fermi level at the conduction-band bottom, the formation energies, in the order in which the acceptors would pin it, are −0.43 eV for the Ag vacancy (−), 0.36 eV for Ag on Ga (2−), 0.72 eV for the Ga vacancy (3−), 1.18 eV for the Se vacancy (2−), 1.23 eV for the Ga vacancy (2−, spin 1/2), 1.42 eV for the Te vacancy (2−), 0.78 eV for Ag on Ga (−, spin 1/2), 2.88 eV for Ag on Se (3−), 3.16 eV for Ag on Te (3−), 2.33 eV for Ag on Se (2−, spin 1/2), 2.40 eV for interstitial Se (2−), 1.30 eV for the Se vacancy (−, spin 1/2), 2.68 eV for Ag on Te (2−, spin 1/2), 2.75 eV for Ga on Te (2−, spin 1/2), 4.20 eV for Ga on Se (3−), 4.24 eV for Ga on Te (3−), 2.91 eV for Ga on Se (2−, spin 1/2), 3.01 eV for interstitial Te (2−), 1.80 eV for Ag on Se (−), 1.93 eV for Ag on Te (−), 2.08 eV for Ga on Se (−), 2.19 eV for the Te vacancy (−, spin 1/2), 2.20 eV for Ga on Te (−), 2.40 eV for interstitial Se (−, spin 1/2) and 2.69 eV for interstitial Te (−, spin 1/2). Where a defect costs more at a greater charge, by these energies it never takes that charge with the Fermi level in the gap. Around the Ag vacancy (−), its 3 nearest Se (at first 2.64 Å away) move about 0.15 Å inwards, and its nearest Te (at first 2.76 Å away) moves about 0.3 Å inwards.", "Se on Ag (3+), Se on Ga (3+), Se on Ga (2+), Te on Ga (3+), Te on Ga (2+), Ag on Se (2+), Ag on Te (3+), Ag on Te (2+), Ga on Se (5+), Ga on Se (4+), Ga on Te (3+) and Ga on Te (2+) are left out, since each doesn't hold that charge here, and takes electrons from the valence band or from distant atoms. Whether a defect holds a charge was tested only in PBEsol or r²SCAN, so a state that is left out might be held with the Fermi level between r²SCAN's band edge and HSE06's. The p-type limit lies beyond r²SCAN's own band edge, so such a state could pin the Fermi level sooner. A hole or an electron in a wide orbital that is made of a band's own states is taken to move with that band's edge from r²SCAN to HSE06. The formation energies above include that change, which is 0.32 eV for Se on Ag (2+, spin 1/2), 0.65 eV for Te on Ag (3+), 0.65 eV for Ag on Se (3+), 0.32 eV for Ga on Se (2+, spin 1/2), 0.32 eV for the Ga vacancy (2−, spin 1/2), 0.25 eV for Ag on Te (2−, spin 1/2), 0.50 eV for Ga on Se (3−), 0.25 eV for Ga on Se (2−, spin 1/2) and 0.50 eV for Ga on Te (3−)."]}, "run_times": {"this_property": ["Our DFT code, r²SCAN single point, 2 runs (8 atoms): 11 s (48 k-points) and 19 s (200 k-points) on 4 vCPUs.", "Our DFT code, r²SCAN single point with band energies, 3 runs (8 atoms): from 8 s (120 k-points, bands at 5 k-points) to 81 s (120 k-points, bands at 194 k-points) on 4 vCPUs, summing to 1.7 min.", "Our DFT code, HSE06 single point with band energies (8 atoms, 75 k-points, bands at 2 k-points): 1.7 min on 16 vCPUs (AMD EPYC).", "Our DFT code, r²SCAN DFPT Γ-point phonons, permittivity and Born charges with their ground state (8 atoms, 120 k-points, 7×7×7 k-mesh for the density and further k-points of its own for the field's response): 2.9 min on 16 vCPUs (AMD EPYC).", "pydefect, finite-size charge corrections, 159 runs: 2 to 4 s each on 4 vCPUs, summing to 5.4 min.", "Its runs, timed or not, include those on the perfect crystal, and any on an element, but not those behind its hull of competing phases."]}}